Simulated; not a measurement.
{"material": "amorphous Si₀.₉Al₀.₁O₁.₉₅ on InAlAs₂", "family": "amorphous insulators on silicon, germanium and other cubic channels", "design": {"channel": "InAlAs2", "host": "Si", "guest": "Al", "share": 0.1, "nitrogen": 0}, "what": "one cell of amorphous Si₀.₉Al₀.₁O₁.₉₅", "formula": "Al4O78Si36", "method": "Quenched from the melt with the learned potential PET-MAD, which also gave the vibrations, and relaxed with its cell in r²SCAN (our DFT code). The gap with vibrations is from one snapshot, so its difference from the gap at rest is noisy. A gap is at Γ. It passes over one filled level for every 20 anions, and up to as many empty ones that are spread over fewer than ten atoms. The optical permittivity is from r²SCAN in VASP.", "check_against_measurements": {"summary": "This method failed its check, against internal photoemission from one group on 12 channels and photoemission from seven groups on silicon. Between channels, a change in the insulator's conduction edge over the channel's valence edge was 0.68 eV off (root mean square), where 0.5 was allowed and predicting no change gives 0.70. A change of insulator was 0.69 eV off for electrons, against 0.64, and 0.87 for holes, against 0.92. Without silica, both were about twice as far off as predicting no change. Against internal photoemission, the conduction edges of insulators other than silica lay 0.5 eV too low on silicon, on average, and 0.5 eV too high on germanium. Barriers for holes were 0.7 eV too high on average, and Al₂O₃'s and HfO₂'s on silicon 0.9 to 2.3 eV too high. Nine of the alloy channels weren't compared, SiGe among them. The channel's gap, which the barrier for electrons subtracts, is unchecked, as are the density, the permittivity and the bonds.", "properties": {}}, "caveats": ["By our own rule, a cell is partly crystallised if its cations' strongest Bragg peak is over half a perfect crystal's. Glassy ones have 0.15 to 0.4 of it, and some lie between.", "The hybrid's gaps of these glasses can miss those of real films by about 2 eV either way. Silica's is 9.9 eV against a measured 8.9 (Afanas'ev and Stesmans, 2000)."], "quench_ps": 13.8, "partly_crystallised": false, "density_g_cm3": 2.317, "optical_permittivity_zz": 2.212, "gap_ev": {"r2scan": 5.45, "hse06": 6.563, "dielectric_dependent_pbe0": 9.453, "dielectric_dependent_pbe0_with_vibrations": 8.879}, "cations": {"Al": {"anions_around": 4.0, "median_bond_angstrom": 1.753}, "Si": {"anions_around": 4.0, "median_bond_angstrom": 1.62}}, "largest_force_left_ev_angstrom": 0.035, "structure_from_learned_potential": {"lattice_angstrom": [[11.946, 0.0, 0.0], [0.0, 11.946, 0.0], [0.0, 0.0, 11.946]], "sites_fractional": [["O", 0.6511, 0.8832, 0.3936], ["Si", 0.0747, 0.7574, 0.6676], ["O", 0.3919, 0.0413, 0.9836], ["O", 0.7532, 0.3634, 0.224], ["Si", 0.5145, 0.554, 0.4132], ["O", 0.9993, 0.4681, 0.6948], ["Si", 0.679, 0.5467, 0.7795], ["O", 0.6062, 0.7517, 0.1795], ["O", 0.7167, 0.653, 0.8689], ["Al", 0.8293, 0.6134, 0.9792], ["O", 0.169, 0.9734, 0.0773], ["O", 0.1979, 0.1534, 0.901], ["O", 0.3556, 0.6169, 0.6825], ["O", 0.1788, 0.7725, 0.7594], ["O", 0.1498, 0.6598, 0.6017], ["O", 0.919, 0.2181, 0.3301], ["O", 0.0895, 0.8129, 0.1959], ["O", 0.8088, 0.3836, 0.4303], ["Si", 0.6253, 0.9272, 0.6763], ["Si", 0.0569, 0.0147, 0.6232], ["O", 0.1234, 0.1783, 0.3189], ["O", 0.4379, 0.795, 0.0575], ["O", 0.5713, 0.5807, 0.7071], ["O", 0.3757, 0.5642, 0.1238], ["O", 0.5478, 0.2298, 0.7023], ["Si", 0.5985, 0.1399, 0.7881], ["Si", 0.503, 0.1058, 0.0184], ["O", 0.8139, 0.2951, 0.0154], ["Si", 0.6205, 0.7838, 0.4881], ["Al", 0.5712, 0.0011, 0.3374], ["O", 0.5463, 0.6847, 0.4356], ["Si", 0.3389, 0.4458, 0.0646], ["O", 0.1184, 0.2805, 0.721], ["Al", 0.8049, 0.8455, 0.4119], ["Si", 0.7453, 0.4482, 0.3292], ["O", 0.4015, 0.5429, 0.3397], ["O", 0.1886, 0.9688, 0.3136], ["Si", 0.8769, 0.6615, 0.2358], ["O", 0.9206, 0.0637, 0.6682], ["Si", 0.8916, 0.1858, 0.0319], ["O", 0.7568, 0.9115, 0.1734], ["O", 0.1389, 0.6701, 0.0296], ["O", 0.7117, 0.002, 0.605], ["Si", 0.5535, 0.4621, 0.9694], ["O", 0.614, 0.3922, 0.0659], ["Si", 0.651, 0.7786, 0.8668], ["O", 0.2829, 0.105, 0.463], ["Si", 0.1125, 0.685, 0.1634], ["O", 0.4177, 0.2609, 0.5324], ["Si", 0.7083, 0.0382, 0.1496], ["Si", 0.342, 0.6172, 0.2442], ["O", 0.0037, 0.0238, 0.2238], ["O", 0.1759, 0.5691, 0.814], ["O", 0.5405, 0.5973, 0.989], ["O", 0.4271, 0.416, 0.9646], ["Si", 0.424, 0.274, 0.6664], ["Si", 0.48, 0.8127, 0.1858], ["O", 0.7979, 0.5031, 0.0585], ["O", 0.7952, 0.5318, 0.7146], ["O", 0.4795, 0.5015, 0.531], ["O", 0.7487, 0.7523, 0.5137], ["O", 0.8112, 0.178, 0.5149], ["Si", 0.3677, 0.2289, 0.185], ["O", 0.1429, 0.0648, 0.7108], ["O", 0.9873, 0.3084, 0.5357], ["O", 0.3937, 0.7403, 0.2594], ["O", 0.5566, 0.8451, 0.5929], ["O", 0.9309, 0.5845, 0.8827], ["O", 0.3234, 0.2046, 0.7249], ["O", 0.3362, 0.3598, 0.1645], ["Si", 0.1979, 0.178, 0.7706], ["Si", 0.8237, 0.0505, 0.5529], ["Si", 0.8689, 0.1572, 0.7816], ["O", 0.8143, 0.0953, 0.0914], ["O", 0.2657, 0.1591, 0.1386], ["O", 0.3322, 0.6559, 0.9206], ["O", 0.6964, 0.8257, 0.9832], ["O", 0.6694, 0.0846, 0.2681], ["O", 0.6965, 0.8481, 0.7626], ["Si", 0.9254, 0.5684, 0.7486], ["Si", 0.4036, 0.1638, 0.4376], ["O", 0.5573, 0.1721, 0.9108], ["Si", 0.2292, 0.6489, 0.7156], ["Si", 0.7129, 0.8015, 0.115], ["O", 0.2068, 0.627, 0.243], ["O", 0.9959, 0.619, 0.1903], ["O", 0.2218, 0.4719, 0.0022], ["O", 0.4182, 0.4049, 0.7083], ["O", 0.5181, 0.7629, 0.8606], ["O", 0.0779, 0.0558, 0.4975], ["O", 0.608, 0.0276, 0.0588], ["O", 0.8999, 0.2774, 0.7334], ["O", 0.9243, 0.1401, 0.9042], ["O", 0.6362, 0.4471, 0.8602], ["O", 0.3954, 0.2223, 0.3167], ["Si", 0.8855, 0.273, 0.4496], ["Si", 0.1711, 0.0758, 0.396], ["Al", 0.2528, 0.0785, 0.0178], ["Si", 0.4537, 0.5256, 0.6592], ["O", 0.5556, 0.015, 0.751], ["O", 0.9938, 0.2125, 0.1189], ["O", 0.4812, 0.1974, 0.1162], ["O", 0.4877, 0.9341, 0.2373], ["O", 0.6189, 0.4843, 0.362], ["O", 0.9596, 0.6914, 0.6987], ["O", 0.871, 0.9642, 0.4644], ["Si", 0.1167, 0.9465, 0.197], ["Si", 0.0095, 0.159, 0.2457], ["O", 0.8158, 0.7057, 0.1087], ["O", 0.7368, 0.1381, 0.7833], ["Si", 0.4516, 0.6998, 0.9637], ["Si", 0.7469, 0.3852, 0.091], ["Si", 0.2116, 0.5939, 0.9435], ["Si", 0.006, 0.3353, 0.6691], ["O", 0.0422, 0.8803, 0.6229], ["O", 0.8093, 0.5629, 0.2951], ["O", 0.5015, 0.0724, 0.4412], ["O", 0.874, 0.7705, 0.3104]]}, "structure_after_r2scan": {"lattice_angstrom": [[11.898, 0.209, 0.017], [0.209, 12.076, -0.285], [0.017, -0.285, 11.819]], "sites_fractional": [["O", 0.6449, 0.8816, 0.3943], ["Si", 0.0692, 0.7554, 0.6644], ["O", 0.3945, 0.0451, 0.9844], ["O", 0.7685, 0.3659, 0.2194], ["Si", 0.5171, 0.5556, 0.414], ["O", 0.0004, 0.4641, 0.6897], ["Si", 0.6808, 0.5429, 0.7764], ["O", 0.6088, 0.7578, 0.1771], ["O", 0.7166, 0.6502, 0.8673], ["Al", 0.8324, 0.6099, 0.9764], ["O", 0.1739, 0.9743, 0.0738], ["O", 0.1937, 0.1518, 0.9043], ["O", 0.3557, 0.6196, 0.6727], ["O", 0.1708, 0.7678, 0.7601], ["O", 0.1478, 0.6586, 0.593], ["O", 0.9072, 0.2078, 0.3327], ["O", 0.0877, 0.8149, 0.1852], ["O", 0.8047, 0.3833, 0.4336], ["Si", 0.6264, 0.9303, 0.6819], ["Si", 0.0563, 0.0111, 0.623], ["O", 0.1156, 0.1731, 0.324], ["O", 0.4324, 0.7938, 0.0583], ["O", 0.5689, 0.576, 0.7097], ["O", 0.3816, 0.5631, 0.1233], ["O", 0.5422, 0.2325, 0.7124], ["Si", 0.5975, 0.1458, 0.7965], ["Si", 0.5044, 0.1067, 0.0243], ["O", 0.8141, 0.2881, 0.009], ["Si", 0.6177, 0.7869, 0.49], ["Al", 0.5686, 0.0019, 0.3388], ["O", 0.5459, 0.6842, 0.4447], ["Si", 0.3459, 0.4452, 0.0617], ["O", 0.1141, 0.2753, 0.7242], ["Al", 0.8007, 0.8464, 0.4138], ["Si", 0.7529, 0.4503, 0.3285], ["O", 0.4022, 0.55, 0.3418], ["O", 0.191, 0.9665, 0.308], ["Si", 0.88, 0.6573, 0.2358], ["O", 0.9195, 0.0678, 0.6669], ["Si", 0.8909, 0.1792, 0.0324], ["O", 0.7638, 0.9118, 0.1725], ["O", 0.1409, 0.6659, 0.0229], ["O", 0.7122, 0.0015, 0.6114], ["Si", 0.5607, 0.4637, 0.967], ["O", 0.6239, 0.406, 0.0687], ["Si", 0.6522, 0.7772, 0.8655], ["O", 0.2782, 0.1065, 0.4641], ["Si", 0.1144, 0.686, 0.158], ["O", 0.4067, 0.2635, 0.5409], ["Si", 0.7107, 0.037, 0.1522], ["Si", 0.3466, 0.6227, 0.2445], ["O", 0.0018, 0.0202, 0.2197], ["O", 0.182, 0.5646, 0.8031], ["O", 0.5421, 0.5981, 0.9846], ["O", 0.4385, 0.4114, 0.9628], ["Si", 0.4179, 0.2776, 0.6757], ["Si", 0.4793, 0.8151, 0.186], ["O", 0.8158, 0.4972, 0.0505], ["O", 0.7957, 0.5311, 0.7055], ["O", 0.4875, 0.4946, 0.5272], ["O", 0.7478, 0.7579, 0.5151], ["O", 0.7991, 0.1791, 0.5199], ["Si", 0.362, 0.2348, 0.1899], ["O", 0.1454, 0.0626, 0.7084], ["O", 0.9794, 0.2956, 0.5392], ["O", 0.4009, 0.7422, 0.2623], ["O", 0.5531, 0.8537, 0.596], ["O", 0.9338, 0.5895, 0.8756], ["O", 0.3214, 0.2092, 0.7353], ["O", 0.336, 0.3638, 0.1614], ["Si", 0.1958, 0.1759, 0.774], ["Si", 0.8183, 0.0531, 0.5546], ["Si", 0.8679, 0.161, 0.7842], ["O", 0.8121, 0.0959, 0.0929], ["O", 0.2613, 0.1663, 0.1404], ["O", 0.3358, 0.652, 0.9146], ["O", 0.7006, 0.8247, 0.9828], ["O", 0.6686, 0.0809, 0.2744], ["O", 0.6958, 0.8463, 0.7636], ["Si", 0.9251, 0.5694, 0.7402], ["Si", 0.3947, 0.1687, 0.4406], ["O", 0.5592, 0.1772, 0.9234], ["Si", 0.2269, 0.6471, 0.7078], ["Si", 0.7169, 0.8024, 0.1149], ["O", 0.2111, 0.6371, 0.2407], ["O", 0.0017, 0.6195, 0.1869], ["O", 0.2318, 0.4708, 0.9925], ["O", 0.4139, 0.411, 0.7104], ["O", 0.519, 0.7631, 0.8604], ["O", 0.0765, 0.0454, 0.4961], ["O", 0.6094, 0.0254, 0.0611], ["O", 0.8977, 0.2807, 0.7435], ["O", 0.9262, 0.1307, 0.9027], ["O", 0.646, 0.4449, 0.8569], ["O", 0.381, 0.2324, 0.3246], ["Si", 0.8748, 0.2677, 0.4538], ["Si", 0.1681, 0.072, 0.3963], ["Al", 0.2526, 0.08, 0.0189], ["Si", 0.4537, 0.5233, 0.6562], ["O", 0.5576, 0.0209, 0.7608], ["O", 0.9911, 0.2071, 0.1221], ["O", 0.4806, 0.1962, 0.1289], ["O", 0.4825, 0.9378, 0.2376], ["O", 0.6238, 0.4907, 0.353], ["O", 0.9557, 0.6892, 0.6903], ["O", 0.8661, 0.9657, 0.4617], ["Si", 0.1181, 0.9449, 0.1905], ["Si", 0.0037, 0.1536, 0.2473], ["O", 0.8157, 0.6997, 0.1092], ["O", 0.7355, 0.1465, 0.7861], ["Si", 0.4522, 0.6998, 0.9593], ["Si", 0.7576, 0.3883, 0.0866], ["Si", 0.2176, 0.5893, 0.9345], ["Si", 0.0016, 0.3307, 0.6724], ["O", 0.0376, 0.8791, 0.6254], ["O", 0.8205, 0.5601, 0.298], ["O", 0.4971, 0.08, 0.4417], ["O", 0.8723, 0.7682, 0.3113]]}, "run_times": ["r²SCAN and HSE06 on the channel's crystal in our DFT code (8 atoms): 322 s on 16 vCPUs (Intel Xeon).", "melt, quench and vibrations of the glass with PET-MAD, 6 runs (118 atoms): 2,426 to 2,746 s each on 4 vCPUs (AMD EPYC).", "r²SCAN relaxation of the glass in our DFT code, 6 runs (118 atoms): 82 to 181 s each on 16 vCPUs (AMD EPYC, Intel Xeon).", "levels of the glass in our DFT code, once with HSE06 and twice with dielectric-dependent PBE0, 6 runs (118 atoms): 219 to 574 s each on 16 vCPUs (AMD EPYC, Intel Xeon).", "melt and quench of the insulator on the channel with PET-MAD, 10 runs (262 atoms): 697 to 2,441 s each on 16 vCPUs (AMD EPYC, Intel Xeon).", "r²SCAN relaxation of the stack in our DFT code, 10 runs (262 atoms): 252 to 431 s each on 16 vCPUs (AMD EPYC, Intel Xeon)."]}